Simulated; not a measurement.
{"formula": "K2LaPu3O12", "space_group": "C2/m", "property": "Bader charges", "method": {"name": "r²SCAN+U (U = 1 eV on Pu), with Bader's analysis of the density", "program": "our DFT code", "known_error": "In our tests on over 100 crystals, our DFT code's and VASP's mean charges of an element differed by 0.01 e in the median, and by about 0.3 e at most, in perchlorates, where our DFT code's match a calculation with all the electrons."}, "notes": ["Sites are numbered by element in the order of the structure's list, and are given only where an element's atoms differ by 0.05 e or more.", "A Bader charge is not an oxidation state: in a salt it's usually smaller, and in an alloy it also counts how the atoms share the space.", "Our own script averages the atoms' charges, and gives any maximum of the density on a bond between two like atoms of a non-metal or metalloid to those atoms.", "The values leave out spin–orbit coupling.", "The remaining notes are on the crystal's structure and ground state.", "With spin–orbit coupling a gap in r²SCAN+U is usually too narrow, so it needn't be nearer the real one than the gap without.", "r²SCAN+U can choose the wrong magnetic order, or give one to a crystal that really has none.", "With a U, an order of the f orbitals can distort a crystal far more than it really does."], "caution": "The crystal's structure or ground state is in some doubt; see the notes after the results.", "structure": {"cell": {"a": 11.62, "b": 8.043, "c": 7.156, "beta": 116.18}, "sites": [["K", "4i", 0.4032, 0, 0.6316], ["La", "2a", 0, 0, 0], ["Pu", "2c", 0, 0, 0.5], ["Pu", "4e", 0.25, 0.25, 0], ["O", "4i", 0.1509, 0, 0.4832], ["O", "4i", 0.2412, 0, 0.1105], ["O", "8j", 0.0597, 0.1753, 0.7429], ["O", "8j", 0.147, 0.2978, 0.1229]], "relaxed_in": "r²SCAN+U (U = 1 eV on Pu)", "starting_structure": "a calculated one from the Alexandria database"}, "values": {"mean_charges_e": {"K": 0.9, "La": 2.23, "Pu": 2.72, "O": -1.02}, "charges_of_unlike_sites_e": {"Pu1": 2.77, "Pu2": 2.7, "O1": -0.88, "O2": -1.17, "O3": -1.12, "O4": -0.9}, "mean_basin_volumes_Å3": {"K": 22.1, "La": 18.4, "Pu": 14.1, "O": 16.0}}, "ground_state": {"method": "r²SCAN+U", "program": "our DFT code", "energy_above_hull_meV_per_atom": 103, "magnetic_order": "ferrimagnetic", "kind_of_order_is_decided_in_this_method": false}, "notes_on_the_results": {"notes": ["The remaining notes are on the crystal's structure and ground state.", "The crystal's relaxation began in space group R-3m with 18 atoms in the primitive cell, and didn't keep that symmetry.", "The ground state's moments on plutonium are the spins alone, without the orbital moments that spin–orbit coupling brings. The real moments on plutonium, and their order, may be quite different, or they may vanish.", "The magnetic order is undecided, since the lowest states are too close to rank with confidence.", "The gap depends on the order: in r²SCAN+U and on the same k-points, another state, with opposed spins and no net moment, has a gap that is 0.12 eV wider."]}, "run_times": {"this_property": ["Our DFT code, r²SCAN+U single point with Bader charges (18 atoms, 144 k-points, spin-polarised): 58 s on 16 vCPUs (Intel Xeon)."]}}